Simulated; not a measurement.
{"formula": "GdNbO4", "space_group": "C2/c", "property": "electric field gradients and quadrupole couplings", "method": {"name": "r²SCAN", "program": "dft", "known_error": "In our tests on 74 crystals, none a known magnet or with a U, 83 quadrupole couplings lay typically 10% from the measured ones, but small ones can be far off, and in four salts with nearly degenerate d orbitals Fe's Mössbauer splittings were mostly 1.6 to 3 times too large."}, "notes": ["The gradients are for atoms at rest. Vzz is the tensor's principal value of largest size. A coupling is the size of eQVzz/h, for the isotope's tabulated quadrupole moment Q (Stone, IAEA, INDC(NDS)-0833, 2021). A site's number counts its element's sites in the structure's order.", "Spin–orbit coupling is left out, which can move the gradients at and beside Gd. In our tests it moved some heavy elements' by next to nothing, and Bi's in Bi₂Se₃ by over half.", "The gradient at Gd is less sure than the known error says: in our tests on three metals, Gd's was 0.4 to 1.6 times the measured one.", "The gradients are those of the magnetic state, whose order, uneven filling of the orbitals or slight distortion can give a site a gradient or an asymmetry that the structure's symmetry forbids. Where it makes a site's atoms differ, the largest is given. An NQR line leaves out the hyperfine field of that order, which would split it.", "The remaining notes are on the crystal's structure and ground state.", "In a wide-gap oxide of Ti, V, Nb, Ta, Mo or W, the gap in r²SCAN is typically 0 to 15% below the measured edge of absorption, by our tests.", "r²SCAN can choose the wrong magnetic order, or give one to a crystal that really has none."], "structure": {"cell": {"a": 7.151, "b": 11.12, "c": 5.127, "beta": 131.62}, "sites": [["Gd", "4e", 0, 0.1286, 0.25], ["Nb", "4e", 0, 0.6072, 0.25], ["O", "8f", 0.1571, 0.2909, 0.6611], ["O", "8f", 0.2444, 0.4674, 0.1968]], "relaxed_in": "r²SCAN", "starting_structure": "a calculated one from the Materials Project"}, "values": {"sites": {"Gd": {"Vzz_1e21_V_per_m2": 6.45, "asymmetry": 0.37, "isotope": "155Gd", "quadrupole_coupling_size_MHz": 198, "highest_NQR_line_MHz": 101}, "Nb": {"Vzz_1e21_V_per_m2": -10.2, "asymmetry": 0.39, "Vzz_axis": "at 67° to its shortest bond (to O)", "isotope": "93Nb", "quadrupole_coupling_size_MHz": 78.8, "highest_NQR_line_MHz": 13.0}, "O1": {"Vzz_1e21_V_per_m2": -1.23, "asymmetry": 0.76, "isotope": "17O", "quadrupole_coupling_size_MHz": 0.759, "highest_NQR_line_MHz": 0.209}, "O2": {"Vzz_1e21_V_per_m2": -1.98, "asymmetry": 0.69, "isotope": "17O", "quadrupole_coupling_size_MHz": 1.23, "highest_NQR_line_MHz": 0.342}}}, "ground_state": {"method": "r²SCAN", "program": "dft", "energy_above_hull_meV_per_atom": 0, "magnetic_order": "antiferromagnetic"}, "notes_on_the_results": {"notes": ["By Löwdin's projections, Nb's d orbitals hold 3.08 electrons, and dxy + dx²−y² − (dxz + dyz)/2 − dz² is −0.06, with z along the axis of Vzz. These counts move charge from anions to cations, so they compare only between sites with like neighbours, and to about 0.03 electron. A positive imbalance makes Vzz more positive, but uneven p orbitals, which aren't counted, often outweigh it."]}, "run_times": {"this_property": ["r²SCAN single point with electric field gradients (12 atoms, 256 k-points, spin-polarised): 26 s on 16 vCPUs (AMD EPYC).", "r²SCAN single point (12 atoms, 256 k-points, spin-polarised): 50 s on 16 vCPUs (Intel Xeon).", "Together these used 20 vCPU-minutes."]}}